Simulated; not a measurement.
{"formula": "Ca2PtSnO6", "space_group": "P2_1/c", "property": "point defect", "of": {"defect": "La on Ca's site"}, "method": {"name": "DD-RSH-CAM supercell at one k-point, with the atoms held where r²SCAN left them after a search in PBEsol, and corrected for its size", "program": "VASP 6.6.1, with our DFT code for the band gap and the permittivities, and pydefect 0.10.1 for the correction", "known_error": "Seventeen donors' levels were 0.19 eV from measured ones on average, but the six deeper than 0.1 eV were 0.4 off and the worst 1.7."}, "notes": ["Charges from +1 to −1 were calculated, in a supercell of 80 atoms whose images lie 10.9 Å apart. There, at one mean-value k-point, away from Γ, VASP relaxed ten defect structures with PBEsol, and then, with r²SCAN, the best at each charge that the defect held. A relaxation stops, often at its first step in the second functional, once it is predicted to gain under 4 meV more in the first or 8 meV in the second, and that gain is counted. One that runs out of steps may have up to 50 meV left. The size correction (after Kumagai and Oba) uses a static permittivity of 12.8 to 15.7 by axis.", "Only the nearest neighbours are listed, so longer bonds may be left out.", "The remaining notes are on the crystal's structure and ground state.", "In our tests on compounds of Rh, Ir, Pd, Pt or Au with oxygen or a halogen, the gap in r²SCAN was typically 30 to 50% narrower than HSE06's, which may itself be too wide."], "caution": "Some of these results are doubtful; see the notes after them.", "structure": {"cell": {"a": 5.456, "b": 5.64, "c": 9.451, "beta": 124.56}, "sites": [["Ca", "4e", 0.2319, 0.0589, 0.7487], ["Pt", "2a", 0, 0, 0], ["Sn", "2d", 0.5, 0, 0.5], ["O", "4e", 0.1398, 0.2014, 0.4462], ["O", "4e", 0.245, 0.6999, 0.4441], ["O", "4e", 0.3537, 0.0382, 0.2471]], "relaxed_in": "r²SCAN", "starting_structure": "a calculated one from the Alexandria database"}, "values": {"host_band_gap_eV": 3.7, "stable_charges": [1, 0], "further_charges_may_be_stable": true, "transition_levels": [{"charges": "+1/0", "above_valence_band_eV": 3.06, "below_conduction_band_eV": 0.64}]}, "ground_state": {"method": "r²SCAN", "program": "our DFT code", "energy_above_hull_meV_per_atom": 37, "magnetic_order": "none"}, "notes_on_the_results": {"notes": ["VASP then ran DD-RSH-CAM on two of the defect's structures and on the perfect cell, with the atoms held. Those are the states that were stable in r²SCAN or might become so, with any other spin that lay lowest in PBEsol but that neither of the two could hold, and the hybrid hasn't tested any other charge. The valence-band top is the perfect cell's highest level, moved by r²SCAN's step from its k-point to the true top, and the gap of 3.7 eV is DD-RSH-CAM's by our DFT code. These values leave out spin–orbit coupling, which narrows the ground state's gap by 0.09 eV. DD-RSH-CAM's share of exact exchange falls from 100% at short range to 18% at long range, which is the inverse of the crystal's electronic permittivity, and is half way between at 0.3 Å. Where a band edge is made of d levels whose shell isn't full, DD-RSH-CAM's gap can be far too wide: by 1 to 3 eV in the monoxides from MnO to NiO (Liu et al., 2020, J. Phys.: Condens. Matter 32, 015502). In our tests it is 0.7 eV too wide in TiO₂, whose shell is empty, and in LiCoO₂, whose cobalt has no moment, it is 6.5 eV where HSE06 gives 4.2.", "As the Fermi level rises through the gap, the defect's charge goes from +1 to 0. (+1/0) lies 3.06 eV above the valence-band top and 0.64 eV below the conduction-band bottom. No negative state was found to be stable in the gap (but no starting structure put a second electron into the first one's distortion).", "Counting from the valence-band top, the study from r²SCAN's energies, in HSE06's gap of 2.8 eV, has (+1/0) at 2.26 eV. That puts (+1/0) 0.49 eV below HSE06's conduction-band bottom. That study's energy at a charge of 0 isn't plain r²SCAN's, whose self-interaction tends to spread a carrier. The trapped electron's energy is taken from its orbital, as calculated in the same structure without that carrier.", "At a charge of +1, it has 8 O at 2.35 to 2.72 Å, where Ca had 8 O at 2.30 to 2.79 Å. At a charge of 0, with one unpaired electron and 63% of the atoms' spin on one Pt, it has 8 O at 2.34 to 2.74 Å, where Ca had 8 O at 2.30 to 2.79 Å.", "With self-interaction taken out, the study in r²SCAN traps an electron 0.49 eV from the conduction-band bottom, at a charge of 0. Methods can differ by half an eV or more on such a carrier, even on one structure.", "Where La has a partly filled d or f shell, its levels are less sure, since its structures and spins come from semilocal functionals, and a hybrid too can misplace such a shell. At a charge of −1 the extra electrons spread widely from each of the search's usual starting structures that settled in PBEsol, whose conduction band lies too low. So four distorted starting structures were relaxed again at a k-point where that band lies 0.10 eV higher. None gave a settled structure with those electrons localised in the gap. A DX centre isn't ruled out."]}, "run_times": {"this_property": ["Our DFT code, r²SCAN DFPT permittivity and Born charges with their ground state (20 atoms, 72 k-points, further k-points of its own for the field's response): 52 s on 16 vCPUs (Intel Xeon).", "Our DFT code, RPA@r²SCAN dielectric matrix at one q-point with its ground state (20 atoms, 2 k-points, 999 empty bands, 150 eV screening cutoff): 11 s on 16 vCPUs (AMD EPYC).", "Our DFT code, DD-RSH-CAM single point (20 atoms, 40 k-points): 1.8 min on 16 vCPUs (Intel Xeon).", "Our DFT code, DD-RSH-CAM's screened stand-in single point with band energies (20 atoms, 40 k-points, bands at 2 k-points): 2.1 min on 16 vCPUs (AMD EPYC).", "Our DFT code, r²SCAN single point (20 atoms, 36 k-points): 11 s on 4 vCPUs (AMD EPYC).", "Our DFT code, HSE06 single point with band energies (20 atoms, 40 k-points, bands at 2 k-points): 87 s on 16 vCPUs (AMD EPYC).", "Our DFT code, r²SCAN single point with band energies (20 atoms, 72 k-points, bands at 4 k-points): 14 s on 4 vCPUs (AMD EPYC).", "Our DFT code, r²SCAN DFPT Γ-point phonons, permittivity and Born charges with their ground state (20 atoms, 72 k-points, further k-points of its own for the field's response): 91 s on 16 vCPUs (AMD EPYC).", "pydefect, finite-size charge corrections, 17 runs: 2 to 3 s each on 4 vCPUs, summing to 37 s.", "Its runs, timed or not, include those on the perfect crystal, and the semilocal search for the defect's structures."]}}